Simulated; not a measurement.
{"formula": "InSb", "space_group": "F-43m", "property": "a dopant's or impurity's charge states, levels and formation energy", "of": {"defect": "interstitial P"}, "series": ["Guests between the atoms in InSb (F-43m)", "P between the atoms in different crystals"], "results": {"r²SCAN+rVV10": {"method": {"name": "r²SCAN+rVV10 supercell at one k-point, searched from several starting structures in PBEsol, corrected for its size, and set against HSE06's band edges, with the energies of the states that are stable or nearly so from a larger supercell of 128 atoms at four k-points", "program": "VASP 6.6.1 for the supercells and the alignment of the band edges, and our DFT code for the host's permittivities, gap in HSE06 and competing phases, with our own scripts for the search, the relaxations and the size correction", "known_error": "As it's run here, against 10 measured levels of interstitials (all in Si or Ge), this method was 0.08 eV off on average, or 7% of the gap (18% at worst), where guessing mid-gap is 27% off. Any that it didn't find in the gap (2) count as at its edge. That passed our mark. For impurities of all sorts it missed our pass mark in Ge, since it lacked over a fifth of the levels and it often mistook the change from one guest to another: 29 levels were 24% of the gap off on average, and mostly too high. The tests of the method as it's run here weren't blind: the calculation, and our rules for which values count, were refined after results on those cases had been seen, though nothing was fitted to them. Formation energies were checked only for 8 interstitial 3d metals in Si, and were 0.43 eV (16%) from measured ones on average, and mostly too low.", "formation_energies": "They are VASP's, all lowered by 0.04 eV, which is our DFT code's difference from it on single points at a charge of +1, each with its own elements. That is because VASP's PAW files here are lighter."}, "values": {"host_band_gap_in_HSE06_eV": 0.36, "stable_charges": [1, 0], "transition_levels": [{"charges": "+1/0", "rests_on": "a hydrogen-like model with r²SCAN's band mass", "above_valence_band_eV": 0.36, "below_conduction_band_eV": 0.0, "kind": "shallow donor"}], "formation_energy_with_fermi_level_at_valence_band_top_eV": {"+1": 2.15, "0": 2.51, "-1": 3.35}, "formation_energy_with_fermi_level_in_mid_gap_eV": 2.33, "growth_for_these_energies": {"favours_the_defect": "most", "chemical_potentials_from_elements_at_0_K_eV": {"P": -0.3}, "in_equilibrium_with": ["elemental Sb", "solid InP from the Materials Project"]}}, "bader_charges": {"method": "Bader's partition of r²SCAN+rVV10's density in our DFT code, on VASP's structures and spins, in units of e. They are usually much smaller than formal charges.", "by_the_cell's_charge": {"+1": {"guest": -0.65, "nearest_neighbours": [{"element": "In", "count": 1, "mean_charge": 0.58, "in_the_perfect_crystal": 0.53}, {"element": "Sb", "count": 2, "mean_charge": -0.22, "in_the_perfect_crystal": -0.53}]}}}, "second_code": {"method": "Our DFT code repeated the stable states in r²SCAN+rVV10 as single points on VASP's structures and spins, with its own PAW files and its own energies of the elements. It then searched each for a lower electronic state, with the spin free and the atoms held. The structures, the band edges, any change in a larger supercell and any hydrogen-like estimate are taken from the first calculation, so those aren't checked.", "formation_energy_from_the_elements_in_mid_gap": {"VASP_eV": 2.07, "dft_eV": 2.03, "difference_as_percent": -2.0}, "search_by_charge": {"+1": "It found no state more than 0.05 eV lower."}}}, "HSE06": {"method": {"name": "HSE06 supercell at one k-point, with the atoms relaxed from where r²SCAN+rVV10 left them after a search in PBEsol, and corrected for its size, with r²SCAN+rVV10's changes of energy in a larger supercell of 128 atoms at four k-points", "program": "Our DFT code, after the semilocal runs in VASP 6.6.1, with our own scripts for the search, the relaxations and the size correction", "known_error": "As it's run here, against 9 measured levels of interstitials (all in Si or Ge), this method was 0.13 eV off on average, or 12% of the gap (28% at worst), where guessing mid-gap is 26% off. Any that it didn't find in the gap (2) count as at its edge. That missed our pass mark, since it lacked over a fifth of the levels. It gave no value for 1 more. For impurities of all sorts it missed our pass mark in Ge, since it lacked over a fifth of the levels and it often mistook the change from one guest to another: 30 levels were 24% of the gap off on average, and mostly too high. The tests of the method as it's run here weren't blind: the calculation, and our rules for which values count, were refined after results on those cases had been seen, though nothing was fitted to them."}, "values": {"host_band_gap_eV": 0.36, "stable_charges": [1, 0], "transition_levels": [{"charges": "+1/0", "rests_on": "a hydrogen-like model with r²SCAN's band mass", "above_valence_band_eV": 0.36, "below_conduction_band_eV": 0.0, "kind": "shallow donor"}]}}, "DD-RSH-CAM": {"method": {"name": "DD-RSH-CAM supercell at one k-point, with the atoms relaxed from where r²SCAN+rVV10 left them after a search in PBEsol, and corrected for its size, with r²SCAN+rVV10's changes of energy in a larger supercell of 128 atoms at four k-points", "program": "Our DFT code, after the semilocal runs in VASP 6.6.1, with our own scripts for the search, the relaxations and the size correction", "known_error": "As it's run here, against 9 measured levels of interstitials (all in Si or Ge), this method was 0.23 eV off on average, or 20% of the gap (54% at worst), and mostly too high, where guessing mid-gap is 26% off. Any that it didn't find in the gap (2) count as at its edge. That missed our pass mark, since it lacked over a fifth of the levels. It gave no value for 1 more. For impurities of all sorts it missed our pass mark in Ge, since it lacked over a fifth of the levels and it often mistook the change from one guest to another: 30 levels were 23% of the gap off on average, and mostly too high. The tests of the method as it's run here weren't blind: the calculation, and our rules for which values count, were refined after results on those cases had been seen, though nothing was fitted to them."}, "values": {"host_band_gap_eV": 0.44, "stable_charges": [1, 0], "transition_levels": [{"charges": "+1/0", "rests_on": "a hydrogen-like model with r²SCAN's band mass", "above_valence_band_eV": 0.44, "below_conduction_band_eV": 0.0, "kind": "shallow donor"}]}}}, "agreement": "The functionals r²SCAN+rVV10, HSE06 and DD-RSH-CAM agree that this defect can turn positive (a donor level), and that it is stable at a charge of +1 and 0. A level counts here however deep it is, and needn't dope the crystal. The one level that can be compared is (+1/0): r²SCAN+rVV10, HSE06 and DD-RSH-CAM make it shallow by the same hydrogen-like model, and differ by under 1% of the gap. These results aren't independent: the hybrids start from r²SCAN+rVV10's structures and spins, or from each other's, and try no other charge, and r²SCAN+rVV10 takes HSE06's band edges.", "formation_energy_from_the_elements_in_mid_gap": {"about": "The guest comes from its element at 0 K, and any atom that it replaces returns to its own, so no compound limits their chemical potentials. The Fermi level is in the middle of HSE06's gap, and each method has its own lowest charge there. The elements have r²SCAN's structures and magnetic orders in each method, but for weak moments and moves worth under 0.05 eV, and any change that r²SCAN found in a larger supercell is added in each. Unless it's noted otherwise, the r²SCAN and rev-vdW-DF2 values are VASP's, shifted by our DFT code's difference from it on single points in r²SCAN. The HSE06 value comes from the same code and supercells as its levels, with no dispersion forces. The rev-vdW-DF2 value comes from single points in VASP on r²SCAN's structures and spins, at each charge within 0.5 eV of the lowest in r²SCAN. HSE06's and rev-vdW-DF2's formation energies haven't been checked against measurements.", "r²SCAN+rVV10": {"program": "VASP, shifted towards our DFT code", "charge": 1, "energy_eV": 2.03}, "HSE06": {"program": "our DFT code", "charge": 1, "energy_eV": 2.21, "by_charge_with_fermi_level_at_valence_band_top_eV": {"+1": 2.03}}, "rev-vdW-DF2": {"program": "VASP, shifted towards our DFT code", "charge": 1, "energy_eV": 1.87}, "agreement": {"on_the_sign": "they agree", "spread_eV": 0.34, "spread_as_percent_of_the_mean_size": 17}}, "explaining_quantities": {"about": "These are for the first supercell, and the charges that came out stable, except those whose energy is only an estimate. Each functional relaxes from the last one's structure, and stops once it's predicted to gain under 8 meV more (16 in r²SCAN, after its first step), so distances may be a few hundredths of an Å off its own minimum, or still the last one's. One k-point can split bonds that should be equal, by as much as 6% for a soft centre in a narrow gap, and so a splitting of that size doesn't show a real distortion. A guest's move off its site may be false too. Orbitals are Kohn–Sham ones at the supercell's one k-point, which misses the band edges, and count from that functional's own valence-band top with no correction for the cell's charge, so they aren't transition levels. The nearest atoms needn't all be bonded.", "host_band_edges_on_r²SCAN+rVV10's_structure_with_the_mean_potentials_aligned": {"r²SCAN+rVV10": {"valence_band_top_eV": 0.0, "conduction_band_bottom_eV": 0.11}, "HSE06": {"valence_band_top_eV": -0.2, "conduction_band_bottom_eV": 0.16}}, "host_static_permittivity_in_HSE06_principal_values": [16.0, 16.0, 16.0], "r²SCAN+rVV10": {"moments_and_shares": "within VASP's atomic spheres", "by_charge": {"+1": {"nearest_atoms_Å": {"In": [2.47, 3.33], "Sb": [2.53, 2.6]}, "largest_move_of_a_host_atom_Å": 0.97, "the_cell's_moment_μB": 0, "highest_filled_orbital": {"eV": -0.17, "percent_on_the_guest": 1}, "lowest_empty_orbital": {"eV": 0.83, "percent_on_the_guest": 15}}}}, "HSE06": {"moments_and_shares": "Hirshfeld's and Voronoi's, in our DFT code", "by_charge": {"+1": {"nearest_atoms_Å": {"In": [2.46, 3.34], "Sb": [2.52, 2.58]}, "largest_move_of_a_host_atom_Å": 0.97, "the_cell's_moment_μB": 0, "highest_filled_orbital": {"eV": -0.23, "percent_on_the_guest": 1}, "lowest_empty_orbital": {"eV": 1.2, "percent_on_the_guest": 15}}}}, "DD-RSH-CAM": {"moments_and_shares": "Hirshfeld's and Voronoi's, in our DFT code", "by_charge": {"+1": {"no_atom_moved_in_this_functional": true, "nearest_atoms_Å": {"In": [2.47, 3.33], "Sb": [2.53, 2.6]}, "largest_move_of_a_host_atom_Å": 0.97, "the_cell's_moment_μB": 0, "highest_filled_orbital": {"eV": -0.21, "percent_on_the_guest": 1}, "lowest_empty_orbital": {"eV": 1.18, "percent_on_the_guest": 15}}}}}, "structure": {"host": {"relaxed_in": "r²SCAN+rVV10", "relaxed_by": "our DFT code", "cell": {"a": 6.521}, "sites": [["In", "4a", 0, 0, 0], ["Sb", "4c", 0.25, 0.25, 0.25]], "starting_structure": "a measured one from the Crystallography Open Database"}, "defect_in_r²SCAN+rVV10": {"supercell_vectors_Å": [[9.781, 0.0, -9.781], [0.0, 9.781, -9.781], [9.781, 9.781, 0.0]], "the_16_nearest_atoms_from_the_guest_by_charge_Å": {"+1": [["In", 2.26, 0.83, 0.53], ["Sb", -0.66, -0.67, 2.35], ["Sb", -0.41, 2.42, -0.84], ["In", -2.17, -2.42, 0.72], ["In", -2.08, 0.96, -2.62], ["In", 1.28, -2.18, -2.44], ["Sb", 3.49, -0.89, -1.22], ["Sb", -3.66, -0.7, -0.96], ["Sb", -0.32, -3.88, -0.85], ["Sb", -0.32, -0.63, -4.16], ["In", -2.04, 1.16, 3.98], ["In", 1.27, -2.22, 3.86], ["In", -1.93, 4.14, 0.82], ["Sb", 3.0, 2.65, 2.42], ["In", 1.4, 4.06, -2.49], ["Sb", -3.74, 2.64, 2.34]]}}}, "notes": {"on all the methods": ["Charges from +1 to −3 were calculated, in a supercell of 54 atoms whose images lie 13.8 Å apart. There, at one mean-value k-point, away from Γ, VASP relaxed 71 defect structures with PBEsol, and then, with r²SCAN+rVV10, the best at each charge that the defect held. A relaxation stops, often at its first step in the second functional, once it is predicted to gain under 4 meV more in the first or 8 meV in the second (16 after its first step), and that gain is counted. One that runs out of steps may have up to 50 meV left. The size correction (after Kumagai and Oba) uses a static permittivity of 16.0, from our DFT code's perturbation theory with HSE06. That permittivity may not be converged. Of the structures in PBEsol, 36 began from random places, at charges of +1, 0 and −1. Where PBEsol left other forms near the best there, the lowest few were relaxed in r²SCAN+rVV10 too. Last, six in PBEsol began from the best structure of a nearby charge. That stage, with its finds carried to nearby charges, lowered the first supercell's own state by 0.21 eV at 0. Since the first supercell's size can decide between close structures, three more of them, at a charge of +1, were relaxed in r²SCAN+rVV10 in a larger one too. So were two that came of relaxing a winner's structure at a nearby charge in the first supercell, at charges of 0 and −1. For the charge +1 such a structure lies 0.11 eV (31% of HSE06's gap) below the earlier choice there, and 0.11 eV above it in the first supercell. It takes that one's place in both cells. A structure that was replaced didn't go on to the hybrids, in which it could be the lower.", "Only its likeliest places and some random ones were calculated, so a lower one may have been missed.", "A guest that takes a host atom's site, and leaves that atom between the others, can count as this defect too, but the search often misses such forms. The values aren't compared with those of the two as separate defects, which may cost less.", "With so narrow a gap in r²SCAN the bands are far from parabolic, so the band mass is rough, and so is a shallow level's depth.", "Only the nearest neighbours are listed, so longer bonds may be left out.", "Every value leaves out spin–orbit coupling.", "The host was relaxed with its symmetry kept. On a coarser k-mesh that both codes took, VASP's gap with the supercell's PAW files differs from our DFT code's in HSE06 by +0.021 eV (+5.8%), and in DD-RSH-CAM by +0.098 eV (+22.5%). The conduction-band bottom is set by our DFT code's gap, so depths below it from VASP's cells would change by as much against VASP's own.", "DD-RSH-CAM's share of exact exchange comes from the electronic permittivity in HSE06, since r²SCAN nearly closes the gap, and wasn't made self-consistent. Fitted to the screening in the random-phase approximation on r²SCAN's bands, its inverse range is 1.12 Å⁻¹.", "Spin–orbit coupling closes the host's gap in r²SCAN, or nearly does, and may invert its bands, so that gap's change may understate how far the edges move.", "The search can still miss a lower structure. In 91 settled defects of a random sample, twelve further random starting structures at each charge that they held lowered the least energy at some Fermi level by over 0.1 eV in 11, in r²SCAN's first supercell. The median of those falls was 0.4 eV (17% of the gap), and the largest 1.9 eV. Counting unstable charges too, 27 of 424 states fell by over 0.1 eV. This record's values include no such further random structures.", "At a charge of 0, the stage with random starts replaced the search's earlier state, for a gain of under 0.5 eV. That earlier state didn't go on to any larger supercell or hybrid, where it could be the lower. ", "To scale any error here, 0.1 eV is 28% of this crystal's gap in HSE06. The tests and other runs of ours that the methods' notes cite mostly used earlier builds of the programs."], "on r²SCAN+rVV10": ["Aligned by the mean electrostatic potential, HSE06's valence-band top lies 0.20 eV below r²SCAN+rVV10's, and its conduction-band bottom 0.05 eV above r²SCAN+rVV10's, whose gap is 0.11 eV with the supercell's settings. Spin–orbit coupling is left out, and may narrow that gap by up to a few tenths of an eV. Unless it is said below, a deep level stays put while those edges move, so its depth changes by that edge's shift.", "With r²SCAN+rVV10, VASP also relaxed the states that are stable or nearly so in a larger supercell, of 128 atoms whose images lie 18.4 Å apart, and corrected them likewise. That changed their energies by +0.05 eV at +1 and +0.21 eV at 0. In that cell they and the perfect crystal were last relaxed with four k-points in place of one, which by itself changed their energies by up to 0.09 eV. The results include those changes, while the structures are the first cell's. Any other charge takes the change of the nearest one that was repeated, or of that one's earlier structure where the larger cell chose another. Counting from the valence-band top, and with the structures that the larger cell chose, the first cell alone gave (+1/0) shallow, under 0.01 eV from the conduction-band bottom by a hydrogen-like model.", "The level (+1/0) is shallow: no deeper state of its electron was found by a search that began in PBEsol, and a hydrogen-like model with a calculated band mass of 0.045 free-electron masses binds it by under 0.01 eV. No negative state was found to be stable in the gap (though the crossing (+1/−1) lies only 0.24 eV inside the conduction band).", "At a charge of +1, it has 1 In at 2.47 Å and 2 Sb at 2.53 to 2.60 Å, and one In atom has moved 1.0 Å away from it.", "At a charge of −1 it or the atoms near it can rearrange, but the best such structure that was found misses being stable by 0.48 eV where it comes nearest: it has 2 In at 2.49 to 2.63 Å and 2 Sb at 2.54 to 2.96 Å, and one In atom has moved 1.7 Å towards it.", "From its element at 0 K, whatever else that would form, it costs 0.30 eV less.", "With the Fermi level at the valence-band top, the formation energy is 4.97 eV at a charge of −2 and 6.08 eV at −3. By these runs those charges are never stable, and in a larger cell the defect may not keep them.", "The chemical potentials rest on energies at 0 K in r²SCAN+rVV10, by our DFT code, of the elements, the host and any competing phases, each relaxed within its symmetry and searched for lower magnetic states in small cells. Those phases were picked from lists of known and predicted crystals by earlier calculations and learned potentials' estimates, so one may have been missed. Unmeasured cells that seem to be only the host with a little of the guest weren't counted."], "on HSE06": ["Our DFT code then relaxed the perfect cell and five of the defect's structures in HSE06, on the same lattice but without dispersion forces. The perfect cell's atoms hardly moved. The valence-band top is the perfect cell's highest level, moved by HSE06's step from its k-point to the true top, and the gap of 0.4 eV is HSE06's by our DFT code. Spin–orbit coupling is left out, and may narrow that gap by up to a few tenths of an eV.", "At each structure's end our DFT code searched for a lower electronic state, with the net spin free. The atoms were held in that search, so it can miss a state that is lower only once they have moved. For the states that count it found none more than 0.03 eV lower.", "With r²SCAN+rVV10, VASP also relaxed the states that are stable or nearly so in a larger supercell, of 128 atoms whose images lie 18.4 Å apart, and corrected them likewise. That changed their energies by +0.05 eV at +1 and +0.21 eV at 0. In that cell they and the perfect crystal were last relaxed with four k-points in place of one, which by itself changed their energies by up to 0.09 eV. HSE06 wasn't run in that cell, and its energies at those charges are given the same changes. Any other charge takes the change of the nearest one that was repeated, or of that one's earlier structure where the larger cell chose another.", "As the Fermi level rises through the gap, the defect's charge goes from +1 to 0. (+1/0) is shallow: no deeper state of its electron was found, and a hydrogen-like model with a calculated band mass of 0.045 free-electron masses binds it by under 0.01 eV. No negative state was found to be stable in the gap (though the crossing (+1/−1) lies only 0.26 eV inside the conduction band).", "Counting from the valence-band top, the study from r²SCAN+rVV10's energies, in the same gap, has (+1/0) shallow, under 0.01 eV from the conduction-band bottom by a hydrogen-like model.", "At a charge of +1, it has 1 In at 2.46 Å and 2 Sb at 2.52 to 2.58 Å, and one In atom has moved 1.0 Å away from it.", "At a charge of −1 it can rearrange, but the best such structure that was found misses being stable by 0.52 eV where it comes nearest: it has 2 In at 2.46 to 2.64 Å and 2 Sb at 2.49 to 3.00 Å, and one In atom has moved 1.6 Å towards it.", "The defect's own relaxation in HSE06 gained 0.01 eV at +1, 0.03 eV at 0, 0.05 eV at −1, 0.01 eV at −2 and 0.01 eV at −3.", "A shallow level's depth isn't the hybrid's own, since the model takes the mass and permittivity that the study in r²SCAN used."], "on DD-RSH-CAM": ["Our DFT code then relaxed the perfect cell and five of the defect's structures in DD-RSH-CAM, on the same lattice but without dispersion forces. The perfect cell's atoms hardly moved. The valence-band top is the perfect cell's highest level, moved by DD-RSH-CAM's step from its k-point to the true top, and the gap of 0.4 eV is DD-RSH-CAM's by our DFT code. Spin–orbit coupling is left out, and may narrow that gap by up to a few tenths of an eV. DD-RSH-CAM's share of exact exchange falls from 100% at short range to 7% at long range, which is the inverse of the crystal's electronic permittivity, and is half way between at 0.4 Å.", "At each structure's end our DFT code searched for a lower electronic state, with the net spin free. The atoms were held in that search, so it can miss a state that is lower only once they have moved. For the states that count it found none more than 0.03 eV lower.", "With r²SCAN+rVV10, VASP also relaxed the states that are stable or nearly so in a larger supercell, of 128 atoms whose images lie 18.4 Å apart, and corrected them likewise. That changed their energies by +0.05 eV at +1 and +0.21 eV at 0. In that cell they and the perfect crystal were last relaxed with four k-points in place of one, which by itself changed their energies by up to 0.09 eV. DD-RSH-CAM wasn't run in that cell, and its energies at those charges are given the same changes. Any other charge takes the change of the nearest one that was repeated, or of that one's earlier structure where the larger cell chose another.", "As the Fermi level rises through the gap, the defect's charge goes from +1 to 0. (+1/0) is shallow: no deeper state of its electron was found, and a hydrogen-like model with a calculated band mass of 0.045 free-electron masses binds it by under 0.01 eV. No negative state was found to be stable in the gap (though the crossing (+1/−1) lies only 0.14 eV inside the conduction band).", "Counting from the valence-band top, the study from r²SCAN+rVV10's energies, in HSE06's gap of 0.4 eV, has (+1/0) shallow, under 0.01 eV from the conduction-band bottom by a hydrogen-like model.", "At a charge of +1, it has 1 In at 2.47 Å and 2 Sb at 2.53 to 2.60 Å, and one In atom has moved 1.0 Å away from it.", "At a charge of −1 it can rearrange, but the best such structure that was found misses being stable by 0.29 eV where it comes nearest: it has 2 In at 2.49 to 2.64 Å and 2 Sb at 2.52 to 2.97 Å, and one In atom has moved 1.7 Å towards it.", "The defect's own relaxation in DD-RSH-CAM gained 0.00 eV at +1, 0.01 eV at 0, 0.01 eV at −1, 0.01 eV at −2 and 0.01 eV at −3.", "A shallow level's depth isn't the hybrid's own, since the model takes the mass and permittivity that the study in r²SCAN used."]}, "run_times": ["HSE06 single point, with a search for lower states, in our DFT code (54 atoms): 195 s on 8 vCPUs (AMD EPYC).", "HSE06 relaxation, with a search for lower states, in our DFT code, 6 runs (54 to 55 atoms): 96 to 1,121 s each on 8 vCPUs (AMD EPYC, Intel Xeon).", "HSE06 band edges of the host in our DFT code (2 atoms): 6 s on 16 vCPUs (AMD EPYC).", "DD-RSH-CAM single point, with a search for lower states, in our DFT code (54 atoms): 255 s on 8 vCPUs (AMD EPYC).", "DD-RSH-CAM relaxation, with a search for lower states, in our DFT code, 6 runs (54 to 55 atoms): 141 to 1,084 s each on 8 vCPUs (AMD EPYC, Intel Xeon).", "DD-RSH-CAM band edges of the host in our DFT code (2 atoms): 6 s on 16 vCPUs (AMD EPYC).", "HSE06 single point of a reference in our DFT code (4 atoms): 9 s on 8 vCPUs (AMD EPYC).", "r²SCAN+rVV10 single point, with a search for lower states, in our DFT code, 2 runs (54 to 55 atoms): 46 to 68 s each on 8 vCPUs (AMD EPYC).", "r²SCAN+rVV10 single point of a reference in our DFT code (4 atoms): 5 s on 8 vCPUs (AMD EPYC)."]}